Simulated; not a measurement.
{"material": "amorphous SiO₂/largely crystalline HfO₂ with an oxide layer of Ho, at 3.6×10¹⁴ cations/cm²", "family": "thinner and thicker dipole layers between amorphous silica and largely crystalline hafnia", "design": {"dopant": "Ho", "codopant": null, "share": 50, "cations": 4}, "added_cations_1e14_per_cm2": {"Ho": 3.63}, "method": "Learned potentials made this structure. NEP89 quenched the two films, and PET-MAD relaxed them, and then, with every mass set to 25 u, melted the middle of the stack at 5000 K, held it at 3200 K for 4.5 ps, cooled it to 1400 K in 9 ps and then to 100 K, and relaxed it. r²SCAN in our DFT code at 500 eV (PAW, Γ point, dipole correction) then relaxed it for up to 12 steps, towards 0.12 eV/Å. Atoms tagged 0 stayed where the potentials put them, and those tagged 2 moved as one body. The undoped stacks' and crystalline oxides' values were calculated beforehand in our DFT code, with the same PAW files. A threshold shift is the vacuum step of a blank, which is the same stack with a layer of HfO₂, less this stack's. The learned potential is poor for open 4f shells, so it melted Y in place of Ho, and only the DFT relaxation tells the two apart. There Ho is trivalent, with its 4f electrons held in the core, so their levels are left out of the gap. The blank's layer has as many cations as this one. What HSE06 adds to the blank is taken from a blank with eight. No cell was tested for whether bonds still join the silica to the hafnia.", "check_against_measurements": "At this dose the method failed its check. With La, Al and Y, mean shifts from the blank were 0.165 V off, where predicting no shift gives 0.166, though the three came out in the measured order. From the stack with no layer, which wasn't the check's zero, they were 0.05 V off. The measured values were interpolated or scaled from other doses, and the other elements and quantities are unchecked at this one. No measured shift was compared for Ho.", "limits": "There is no silicon channel, gate metal or fixed charge, and the layer was put at the interface by hand. The potentials have no explicit long-range electrostatics. PET-MAD's energies favour large dipoles more than r²SCAN's do, so it probably exaggerates differences between layers. The slab's free faces can set its gap. The melt's height is fixed by an assumed volume for each oxide, which the added thickness mostly repeats.", "note": "This is one small glass. Its step scatters from glass to glass by 0.6 to 1.2 V, depending on the layer, so only the mean of many is a prediction. A state's shares are as our DFT code divides it among the atoms, and another division would give other shares.", "caution": "Some of these results are doubtful; see the notes after them.", "zero_of_the_shifts": "The blank only adds HfO₂ to HfO₂, which should shift nothing, yet its vacuum step lies 0.21 ± 0.05 V from that of the stack with no layer, for an unknown cause. So the zero of these shifts is unsure by about that much, and those from the blank were mostly more negative than the measured ones. This layer's mean shift is negative from the blank and positive from the stack with no layer, so the calculation doesn't show which way it moves a threshold.", "threshold_shift_of_all_cells_V": {"mean": -0.063, "standard_error": 0.062, "cells": 128, "mean_from_the_stack_with_no_layer": 0.15}, "r2SCAN": {"vacuum_step_hafnia_less_silica_eV": -1.067, "slab_gap_eV": 4.07, "highest_filled_state_shares": {"Si": 0.03, "O": 0.96, "Hf": 0.0, "Ho": 0.01}, "lowest_empty_state_shares": {"Si": 0.0, "O": 0.4, "Hf": 0.59, "Ho": 0.01}, "threshold_shift_V": -0.739, "largest_force_left_eV_per_angstrom": 0.109, "dopants": {"Ho": {"effective_coordination_number": 5.65, "oxygen_bond_angstrom": 2.252, "share_of_its_oxygens_on_Si": 0.5, "share_of_its_oxygens_on_Hf": 0.64}}, "Si_O_Si_bridges": 40, "oxygens_on_one_Si": 16, "O_O_bonds": 0}, "structure_from_the_learned_potentials": {"cell_angstrom": [10.5, 10.5, 28.0], "elements": "Si O O Si O O Si O O O O O O O O O O O Si Si O Si O O O O Si Si O O Si O O Si Si O Si O Si Si O O O O Si Si O O O O O O O Si Si O O O Si Si Si O O Si O O O Si O O O Si O Hf Hf O Hf O O O Hf O O Hf O O O O O O Hf Hf Hf O O O O Hf O Hf Hf O O Hf Hf O O Hf O Hf Hf O Hf O Hf O Hf O O O O O Hf O O Hf O O O Hf O O O O O O O O O O O Hf O Hf Ho O O Ho O O O O Ho Ho", "tags": "1101100101110010011011110110010001000101000001111001001000110110100010101112221221122122211212112222111212211222211211112211221211212112212211121111111111", "positions_angstrom": [[4.543, 8.667, 13.645], [9.299, 7.239, 15.114], [6.627, 9.704, 5.478], [5.858, 5.121, 15.629], [9.681, 5.289, 11.52], [6.718, 4.893, 7.672], [4.509, 2.993, 8.385], [5.895, 2.898, 9.19], [7.6, 8.615, 7.77], [10.359, 7.49, 18.934], [7.383, 6.429, 12.131], [8.735, 9.429, 9.827], [5.556, 5.339, 5.334], [1.045, 4.351, 5.995], [4.0, 9.628, 9.899], [8.348, 3.036, 8.335], [1.243, 9.675, 5.609], [7.455, 4.59, 10.301], [2.375, 2.555, 11.97], [0.204, 8.68, 6.385], [3.853, 2.046, 11.749], [0.239, 8.452, 12.373], [0.003, 0.675, 9.104], [0.643, 9.018, 10.75], [4.457, 6.346, 7.454], [0.883, 7.074, 12.885], [4.609, 8.106, 10.394], [7.862, 9.688, 6.555], [9.864, 2.401, 6.298], [9.982, 2.938, 10.496], [4.021, 10.445, 8.494], [7.293, 3.114, 5.887], [2.915, 6.08, 5.361], [0.52, 2.115, 9.59], [3.371, 5.82, 8.517], [4.822, 3.277, 6.805], [7.117, 3.914, 8.915], [8.948, 3.61, 15.451], [1.555, 5.878, 6.251], [8.25, 5.83, 10.946], [3.652, 4.265, 8.934], [3.831, 10.454, 5.374], [1.917, 5.953, 7.832], [3.85, 1.557, 8.584], [6.113, 4.17, 6.333], [10.16, 2.881, 14.678], [6.175, 8.207, 10.002], [1.023, 3.787, 14.928], [4.231, 8.341, 11.974], [1.891, 1.73, 6.227], [5.171, 9.845, 7.513], [1.508, 3.944, 11.934], [8.015, 0.734, 7.043], [0.844, 2.901, 6.731], [10.349, 3.842, 11.783], [9.223, 9.119, 5.877], [2.683, 10.059, 7.659], [0.941, 3.118, 8.345], [10.31, 9.588, 9.429], [7.69, 8.281, 9.343], [2.395, 0.167, 6.172], [6.86, 6.058, 14.824], [3.709, 10.072, 13.812], [8.362, 2.306, 6.864], [1.092, 9.619, 13.162], [4.749, 7.971, 5.455], [0.517, 7.113, 5.993], [4.431, 6.442, 5.84], [8.427, 6.886, 9.71], [0.293, 8.938, 7.992], [4.696, 4.351, 14.878], [5.069, 9.499, 5.914], [3.859, 7.587, 14.615], [6.085, 2.388, 18.46], [7.726, 7.504, 13.729], [3.683, 9.22, 20.846], [4.8, 7.472, 21.135], [6.166, 0.469, 22.607], [10.257, 0.341, 18.993], [3.682, 5.725, 20.846], [4.798, 0.47, 21.132], [8.014, 6.102, 17.946], [5.108, 6.134, 16.799], [7.464, 9.214, 22.236], [3.683, 2.222, 20.844], [2.254, 0.506, 18.652], [8.934, 5.718, 20.847], [6.21, 2.214, 20.649], [8.608, 0.464, 22.658], [9.158, 8.509, 12.634], [1.617, 0.268, 14.766], [2.215, 9.219, 22.24], [9.21, 7.489, 17.118], [3.359, 3.972, 22.659], [10.351, 4.125, 19.057], [4.936, 4.034, 19.056], [8.608, 3.963, 22.656], [4.798, 3.973, 21.132], [8.613, 7.466, 22.664], [7.46, 2.214, 22.233], [3.705, 0.439, 17.276], [4.882, 9.246, 17.038], [2.185, 3.852, 18.106], [2.213, 2.221, 22.235], [3.606, 7.567, 16.6], [0.917, 3.971, 22.608], [8.935, 9.214, 20.846], [1.158, 9.209, 18.499], [7.245, 0.768, 18.056], [10.052, 7.466, 21.138], [10.048, 3.966, 21.133], [0.964, 9.209, 20.655], [7.463, 5.715, 22.236], [2.432, 9.442, 16.337], [6.245, 9.351, 18.503], [3.364, 7.473, 22.666], [0.996, 2.258, 18.584], [6.634, 4.184, 16.767], [2.293, 1.552, 16.188], [7.792, 8.86, 17.346], [6.211, 9.212, 20.651], [6.171, 7.466, 22.609], [1.269, 5.684, 18.403], [4.949, 0.477, 19.023], [6.167, 3.969, 22.607], [2.212, 5.721, 22.239], [2.316, 5.967, 16.331], [0.96, 2.214, 20.651], [7.585, 3.681, 18.894], [8.853, 4.163, 17.412], [6.211, 5.716, 20.651], [3.735, 6.88, 9.771], [0.961, 5.715, 20.653], [2.403, 7.536, 18.372], [10.293, 1.238, 15.016], [3.359, 0.472, 22.657], [8.932, 2.213, 20.843], [10.447, 9.166, 16.887], [0.921, 7.465, 22.614], [0.917, 0.471, 22.608], [10.358, 5.656, 16.96], [6.18, 5.571, 18.54], [5.428, 7.473, 19.017], [10.049, 0.465, 21.133], [0.693, 6.011, 14.756], [1.92, 1.61, 13.254], [9.949, 2.364, 17.396], [3.075, 3.642, 16.039], [4.692, 2.14, 16.975], [9.796, 3.099, 13.092], [1.704, 1.693, 10.64], [6.144, 8.731, 13.775], [2.87, 10.433, 11.818], [9.095, 0.395, 17.06]]}, "structure_after_r2SCAN": {"cell_angstrom": [10.5, 10.5, 28.0], "elements": "Si O O Si O O Si O O O O O O O O O O O Si Si O Si O O O O Si Si O O Si O O Si Si O Si O Si Si O O O O Si Si O O O O O O O Si Si O O O Si Si Si O O Si O O O Si O O O Si O Hf Hf O Hf O O O Hf O O Hf O O O O O O Hf Hf Hf O O O O Hf O Hf Hf O O Hf Hf O O Hf O Hf Hf O Hf O Hf O Hf O O O O O Hf O O Hf O O O Hf O O O O O O O O O O O Hf O Hf Ho O O Ho O O O O Ho Ho", "tags": "1101100101110010011011110110010001000101000001111001001000110110100010101112221221122122211212112222111212211222211211112211221211212112212211121111111111", "positions_angstrom": [[4.78, 8.973, 13.559], [9.524, 7.771, 14.938], [6.627, 9.704, 5.478], [6.071, 5.567, 15.456], [9.92, 5.452, 11.091], [6.718, 4.893, 7.672], [4.509, 2.993, 8.385], [5.892, 2.913, 9.199], [7.6, 8.615, 7.77], [10.55, 8.25, 18.671], [7.744, 6.618, 12.015], [8.776, 9.412, 9.83], [5.556, 5.339, 5.334], [1.045, 4.351, 5.995], [4.018, 9.635, 9.89], [8.348, 3.036, 8.335], [1.243, 9.675, 5.609], [7.5, 4.636, 10.283], [2.462, 2.674, 11.796], [0.204, 8.68, 6.385], [3.934, 2.171, 11.564], [0.384, 8.774, 12.303], [-0.052, 0.726, 9.024], [0.772, 9.236, 10.694], [4.457, 6.346, 7.454], [0.949, 7.342, 12.747], [4.636, 8.127, 10.4], [7.862, 9.688, 6.555], [9.864, 2.401, 6.298], [10.019, 2.939, 10.508], [4.021, 10.445, 8.494], [7.293, 3.114, 5.887], [2.915, 6.08, 5.361], [0.522, 2.115, 9.574], [3.371, 5.82, 8.517], [4.822, 3.277, 6.805], [7.117, 3.914, 8.915], [9.292, 4.41, 15.268], [1.555, 5.878, 6.251], [8.397, 5.893, 10.766], [3.652, 4.265, 8.934], [3.831, 10.454, 5.374], [1.917, 5.953, 7.832], [3.85, 1.557, 8.584], [6.113, 4.17, 6.333], [10.39, 3.478, 14.541], [6.207, 8.22, 10.008], [1.308, 4.305, 14.727], [4.333, 8.424, 11.98], [1.891, 1.73, 6.227], [5.171, 9.845, 7.513], [1.673, 4.088, 11.62], [8.015, 0.734, 7.043], [0.844, 2.901, 6.731], [10.523, 4.049, 11.567], [9.223, 9.119, 5.877], [2.683, 10.059, 7.659], [0.941, 3.118, 8.345], [10.33, 9.648, 9.396], [7.706, 8.299, 9.323], [2.395, 0.167, 6.172], [7.118, 6.474, 14.698], [4.0, 10.392, 13.653], [8.362, 2.306, 6.864], [1.288, 9.87, 13.155], [4.749, 7.971, 5.455], [0.517, 7.113, 5.993], [4.431, 6.442, 5.84], [8.436, 6.879, 9.483], [0.293, 8.938, 7.992], [4.91, 4.839, 14.673], [5.069, 9.499, 5.914], [4.131, 8.015, 14.66], [6.292, 3.102, 18.216], [7.967, 7.845, 13.526], [3.888, 9.917, 20.614], [5.005, 8.169, 20.903], [6.37, 1.166, 22.375], [10.468, 0.983, 18.731], [3.886, 6.422, 20.614], [5.003, 1.168, 20.9], [8.188, 6.794, 17.599], [5.342, 6.581, 16.625], [7.668, 9.911, 22.004], [3.888, 2.92, 20.612], [2.468, 1.18, 18.442], [9.138, 6.415, 20.615], [6.414, 2.912, 20.417], [8.812, 1.162, 22.426], [9.318, 8.978, 12.522], [1.604, 0.653, 14.755], [2.42, 9.916, 22.008], [9.443, 8.18, 16.889], [3.564, 4.67, 22.427], [10.569, 4.799, 18.842], [5.126, 4.716, 18.829], [8.812, 4.66, 22.424], [5.002, 4.67, 20.9], [8.817, 8.164, 22.432], [7.665, 2.911, 22.001], [3.925, 1.071, 17.055], [5.173, 9.933, 16.775], [2.391, 4.424, 17.894], [2.417, 2.918, 22.003], [3.955, 8.129, 16.643], [1.121, 4.668, 22.376], [9.139, 9.911, 20.614], [1.394, 9.87, 18.231], [7.419, 1.471, 17.818], [10.256, 8.163, 20.906], [10.252, 4.663, 20.901], [1.168, 9.906, 20.423], [7.668, 6.412, 22.004], [2.667, 9.963, 16.341], [6.467, 10.069, 18.282], [3.569, 8.17, 22.434], [1.181, 2.887, 18.378], [6.874, 4.626, 16.587], [2.497, 2.062, 15.907], [8.077, 9.573, 17.224], [6.416, 9.91, 20.419], [6.376, 8.164, 22.377], [1.546, 6.297, 18.207], [5.147, 1.152, 18.794], [6.371, 4.666, 22.375], [2.417, 6.418, 22.006], [2.558, 6.547, 16.275], [1.164, 2.912, 20.419], [7.775, 4.467, 18.758], [9.086, 4.862, 17.245], [6.415, 6.413, 20.418], [3.759, 6.894, 9.774], [1.165, 6.412, 20.421], [2.623, 8.152, 18.29], [10.405, 1.846, 14.927], [3.563, 1.169, 22.425], [9.137, 2.911, 20.611], [10.706, 9.927, 16.493], [1.126, 8.163, 22.382], [1.122, 1.168, 22.376], [10.589, 6.334, 16.82], [6.432, 6.212, 18.354], [5.541, 8.152, 18.692], [10.253, 1.162, 20.901], [0.906, 6.487, 14.697], [2.003, 1.856, 13.146], [10.099, 3.029, 17.228], [3.291, 4.184, 15.844], [4.847, 2.806, 16.774], [9.964, 3.578, 12.982], [1.742, 1.699, 10.571], [6.386, 9.042, 13.561], [3.012, 10.589, 11.795], [9.268, 1.071, 16.859]]}, "notes_on_the_results": {"known_limit": "Where our DFT code holds a lanthanide's 4f shell in the core, it uses pslibrary's PAW files with an added f projector. That projector was set by agreement with VASP, so a repeat in VASP isn't wholly independent. "}, "run_times": ["melt and quench of 2 cells with the learned potential PET-MAD, 64 runs (154 atoms): 1,901 to 5,498 s each on 4 vCPUs (AMD EPYC, Intel Xeon).", "r²SCAN relaxation in our DFT code, 128 runs (154 atoms): 103 to 530 s each on 16 vCPUs (AMD EPYC, Intel Xeon).", "HSE06 single point in our DFT code, 4 runs (154 atoms): 610 to 1,066 s each on 16 vCPUs (AMD EPYC, Intel Xeon)."]}